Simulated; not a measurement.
{"formula": "CaMgSi", "space_group": "Pnma", "property": "relaxed structure and ground state", "method": {"name": "optB86b-vdW", "program": "VASP 6.6.1", "in_general": "The crystal is relaxed with density functional theory in VASP, a plane-wave PAW code, using optB86b-vdW, a nonlocal van der Waals functional, with spin. DFT starts from a learned potential's guess (PET-MAD or PET-OMat) where that lies near the starting structure, and from the starting structure too where the guess goes far. A few collinear magnetic orders are tried wherever a moment survives, and the relaxation keeps the starting symmetry unless such an order lowers it. All this is at 0 K, for perfectly ordered crystals, without zero-point energy, spin–orbit coupling or a Hubbard U. VASP gives the energies, forces and stresses, and our own optimiser moves the atoms and the cell, with the stress corrected for the finite cutoff."}, "structure": {"cell": {"a": 7.414, "b": 4.408, "c": 8.257}, "sites": [["Ca", "4c", 0.0193, 0.25, 0.1807], ["Mg", "4c", 0.1446, 0.25, 0.5634], ["Si", "4c", 0.2691, 0.25, 0.8845]], "relaxed_in": "optB86b-vdW", "starting_structure": "a measured one from the Crystallography Open Database", "before_relaxation": {"space_group": "Pnma", "cell": {"a": 7.475, "b": 4.427, "c": 8.315}, "sites": [["Ca", "4c", 0.0194, 0.25, 0.1808], ["Mg", "4c", 0.1442, 0.25, 0.5638], ["Si", "4c", 0.2707, 0.25, 0.8856]]}}, "values": {"volume_Å3_per_atom": 22.49, "density_g_per_cm3": 2.28, "formation_energy_eV_per_atom": -0.494, "band_gap_eV": 0.0, "magnetic_order": "none"}, "measured": ["Measured at an unlisted temperature: a = 7.475 Å, b = 4.427 Å and c = 8.315 Å (Whalen et al., Chemistry of Materials, 2010; COD 4000954). The relaxed volume is 1.9% smaller. In the measured cell, the relaxed fractional coordinates put every atom within 0.02 Å of its measured place."], "notes_on_the_results": {"notes": ["Relaxed CaMgSi: space group Pnma, 12 atoms in the primitive cell, 22.49 Å³ per atom, 2.28 g/cm³", "Neighbours: Ca has 5 Si (1 at 3.07, 2 at 3.12 and 2 at 3.19 Å), 6 Mg (3 at 3.29, 1 at 3.43 and 2 at 3.46 Å) and 2 Ca at 3.72 Å. Mg has 4 Si (2 at 2.73, 1 at 2.81 and 1 at 2.82 Å), 2 Mg at 3.25 Å and 6 Ca (3 at 3.29, 1 at 3.43 and 2 at 3.46 Å). Si has 4 Mg (2 at 2.73, 1 at 2.81 and 1 at 2.82 Å) and 5 Ca (1 at 3.07, 2 at 3.12 and 2 at 3.19 Å).", "Formation energy: −0.494 eV per atom, from fcc Ca (space group Fm-3m), hcp Mg (space group P6_3/mmc) and Si (space group Fd-3m).", "Magnetism: no moments survive from a start with parallel spins.", "Band gap (optB86b-vdW): none, as the valence and conduction bands overlap, by at least 0.06 eV. The density of states at the Fermi level, averaged over about 0.1 eV, is 0.04 per eV per atom."]}, "run_times": {"this_calculation": ["VASP, optB86b-vdW single point, 2 runs (12 atoms): 94 s (24 k-points, spin-polarised, light settings) and 2.8 min (168 k-points) on 16 vCPUs.", "The learned potential PET-OMat, finite-difference Hessian to precondition DFT's relaxation (12 atoms): 12 s on 4 vCPUs (AMD EPYC).", "VASP, optB86b-vdW relaxation (12 atoms, 72 k-points, 4 steps): 5.8 min on 16 vCPUs (Intel Xeon).", "VASP, optB86b-vdW single point with band energies (12 atoms, 168 k-points, bands at 413 k-points): 16 min on 16 vCPUs (Intel Xeon).", "Together these used 6.9 vCPU-hours."]}}